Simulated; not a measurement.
{"formula": "Ta2O5", "space_group": "C2/c", "property": "a dopant's or impurity's charge states, levels and formation energy", "of": {"defect": "Sc on Ta's site"}, "series": ["Guests on Ta's site in Ta2O5 (C2/c)", "Sc on Ta's site in different crystals"], "results": {"r²SCAN": {"method": {"name": "r²SCAN supercell at one k-point, searched from several starting structures in PBEsol, corrected for its size, and set against HSE06's band edges, with the energies of the states that are stable or nearly so from a larger supercell of 168 atoms", "program": "VASP 6.6.1 for the supercells and the alignment of the band edges, and our DFT code for the host's permittivities, gap in HSE06 and competing phases, with our own scripts for the search, the relaxations and the size correction", "known_error": "As it's run here, against 16 measured levels of s and p elements on a site (12 in Si or Ge), this method was 0.09 eV off on average, or 7% of the gap (34% at worst), where guessing mid-gap is 31% off. That passed our mark. It gave no value for 2 more. The tests of the method as it's run here weren't blind: the calculation, and our rules for which values count, were refined after results on those cases had been seen, though nothing was fitted to them. Formation energies were checked only for 8 interstitial 3d metals in Si, and were 0.43 eV (16%) from measured ones on average, and mostly too low.", "formation_energies": "They are VASP's, all shifted by under 0.01 eV, which is our DFT code's difference from it on single points at a charge of −2, each with its own elements. That is because VASP's PAW files here are lighter."}, "values": {"host_band_gap_in_HSE06_eV": 4.74, "stable_charges": [0, -1, -2], "further_charges_may_be_stable": true, "transition_levels": [{"charges": "0/-1", "above_valence_band_eV": 0.93, "below_conduction_band_eV": 3.82}, {"charges": "-1/-2", "above_valence_band_eV": 1.15, "below_conduction_band_eV": 3.6}], "formation_energy_with_fermi_level_at_valence_band_top_eV": {"0": 4.04, "-1": 4.96, "-2": 6.11}, "formation_energy_with_fermi_level_in_mid_gap_eV": 1.37, "growth_for_these_energies": {"favours_the_defect": "most", "chemical_potentials_from_elements_at_0_K_eV": {"Sc": -8.43, "Ta": -8.07}, "in_equilibrium_with": ["O₂ gas at 1000 K and 1 bar", "solid ScTaO₄ from the Materials Project"]}, "unpaired_electrons": {"0": 0, "-1": 1, "-2": 0}, "capture_of_a_carrier": {"charge_before": -1, "captures": "electron", "zero_phonon_line_eV": 3.6, "relaxation_energy_eV": 1.35, "mean_phonon_energy_meV": 53, "huang_rhys_factor": 25.6, "classical_barrier_to_nonradiative_capture_eV": 0.94, "emission_peak_if_radiative_eV": 2.25, "emission_width_at_300_K_eV": 0.71}}, "bader_charges": {"method": "Bader's partition of r²SCAN's density in our DFT code, on VASP's structures and spins, in units of e. They are usually much smaller than formal charges.", "by_the_cell's_charge": {"0": {"guest": 2.13, "atom_that_it_replaces": 3.05, "nearest_neighbours": [{"element": "O", "count": 6, "mean_charge": -1.05, "in_the_perfect_crystal": -1.23}]}, "−1": {"guest": 2.15, "atom_that_it_replaces": 3.05, "nearest_neighbours": [{"element": "O", "count": 6, "mean_charge": -1.16, "in_the_perfect_crystal": -1.23}]}, "−2": {"guest": 2.14, "atom_that_it_replaces": 3.05, "nearest_neighbours": [{"element": "O", "count": 6, "mean_charge": -1.23, "in_the_perfect_crystal": -1.23}]}}}, "second_code": {"method": "Our DFT code repeated the stable states in r²SCAN as single points on VASP's structures and spins, with its own PAW files and its own energies of the elements. It then searched each for a lower electronic state, with the spin free and the atoms held. The structures, the band edges, any change in a larger supercell and any hydrogen-like estimate are taken from the first calculation, so those aren't checked.", "levels_above_valence_band": {"(0/−1)": {"VASP_eV": 0.93, "dft_eV": 0.96, "difference_as_percent_of_the_gap": 0.8}, "(−1/−2)": {"VASP_eV": 1.15, "dft_eV": 1.14, "difference_as_percent_of_the_gap": -0.1}}, "formation_energy_from_the_elements_in_mid_gap": {"VASP_eV": 1.0, "dft_eV": 1.0, "difference_as_percent": 0.3}, "search_by_charge": {"0": "It found no state more than 0.05 eV lower.", "−1": "It found no state more than 0.05 eV lower.", "−2": "It found no state more than 0.05 eV lower."}}, "g0w0": {"method": "Our DFT code ran G₀W₀ from r²SCAN, without spin–orbit coupling, on the host's own cell, with a k-mesh of 3×3×3, and on the defect's closed shells, with the supercell's 70 sites and one k-point. A closed shell's quasiparticle gives the level with the atoms held, and our own code corrects that for the cell's size, taking its charge as a point. VASP's energy of the relaxation that follows is added where an electron leaves, and subtracted where one arrives. A level that takes several electrons at once is the mean of its steps. These levels weren't converged in the cell's size or checked against measurements, and a d or f level can depend strongly on the functional from which G₀W₀ starts.", "host's_gap_eV": 4.9, "levels": {"(0/−1)": {"r²SCAN's_level_as_percent_of_HSE06's_gap": 20, "G₀W₀'s_level_above_its_valence_band_eV": 1.25, "as_percent_of_its_gap": 26, "steps": [{"from_charge": 0, "to_charge": -1, "G₀W₀'s_level_with_the_atoms_held_eV": 4.88, "r²SCAN's_relaxation_energy_eV": 3.63, "change_in_a_larger_supercell_eV": 0.01}]}, "(−1/−2)": {"r²SCAN's_level_as_percent_of_HSE06's_gap": 24, "no_value_in_G₀W₀": "Some of the charge went to a band."}}}}, "HSE06": {"method": {"name": "HSE06 supercell at one k-point, with the atoms relaxed from where r²SCAN left them after a search in PBEsol, and corrected for its size, with r²SCAN's changes of energy in a larger supercell of 168 atoms", "program": "Our DFT code, after the semilocal runs in VASP 6.6.1, with our own scripts for the search, the relaxations and the size correction", "known_error": "As it's run here, against 18 measured levels of s and p elements on a site (13 in Si or Ge), this method was 0.08 eV off on average, or 9% of the gap (36% at worst), and mostly too high, where guessing mid-gap is 32% off. That passed our mark. The tests of the method as it's run here weren't blind: the calculation, and our rules for which values count, were refined after results on those cases had been seen, though nothing was fitted to them."}, "values": {"host_band_gap_eV": 4.75, "stable_charges": [0, -2], "further_charges_may_be_stable": true, "transition_levels": [{"charges": "0/-2", "above_valence_band_eV": 1.16, "below_conduction_band_eV": 3.59}]}}, "DD-RSH-CAM": {"method": {"name": "DD-RSH-CAM supercell at one k-point, with the atoms relaxed from where r²SCAN left them after a search in PBEsol, and corrected for its size, with r²SCAN's changes of energy in a larger supercell of 168 atoms", "program": "Our DFT code, after the semilocal runs in VASP 6.6.1, with our own scripts for the search, the relaxations and the size correction", "known_error": "As it's run here, against 16 measured levels of s and p elements on a site (13 in Si or Ge), this method was 0.10 eV off on average, or 10% of the gap (42% at worst), and mostly too high, where guessing mid-gap is 31% off. That passed our mark. It gave no value for 2 more. The tests of the method as it's run here weren't blind: the calculation, and our rules for which values count, were refined after results on those cases had been seen, though nothing was fitted to them."}, "values": {"host_band_gap_eV": 5.64, "stable_charges": [0, -1, -2], "further_charges_may_be_stable": true, "transition_levels": [{"charges": "0/-1", "above_valence_band_eV": 1.64, "below_conduction_band_eV": 4.0}, {"charges": "-1/-2", "above_valence_band_eV": 2.04, "below_conduction_band_eV": 3.6}], "capture_of_a_carrier": {"charge_before": -1, "captures": "electron", "zero_phonon_line_eV": 3.6, "relaxation_energy_eV": 1.85, "mean_phonon_energy_meV": 53, "huang_rhys_factor": 34.7, "classical_barrier_to_nonradiative_capture_eV": 0.42, "emission_peak_if_radiative_eV": 1.76, "emission_width_at_300_K_eV": 0.84}}}}, "formation_energy_from_the_elements_in_mid_gap": {"about": "The guest comes from its element at 0 K, and any atom that it replaces returns to its own, so no compound limits their chemical potentials. The Fermi level is in the middle of HSE06's gap, and each method has its own lowest charge there. The elements have r²SCAN's structures and magnetic orders in each method, but for weak moments and moves worth under 0.05 eV, and any change that r²SCAN found in a larger supercell is added in each. Unless it's noted otherwise, the r²SCAN and rev-vdW-DF2 values are VASP's, shifted by our DFT code's difference from it on single points in r²SCAN. The HSE06 value comes from the same code and supercells as its levels, with no dispersion forces. The rev-vdW-DF2 value comes from single points in VASP on r²SCAN's structures and spins, at each charge within 0.5 eV of the lowest in r²SCAN. HSE06's and rev-vdW-DF2's formation energies haven't been checked against measurements. HSE06's value rests on elemental Sc and Ta, and a hybrid is poorly suited to a metal with partly filled d bands.", "r²SCAN": {"program": "VASP, shifted towards our DFT code", "charge": -2, "energy_eV": 1.0}, "HSE06": {"program": "our DFT code", "charge": -2, "energy_eV": 0.91, "by_charge_with_fermi_level_at_valence_band_top_eV": {"0": 3.35, "−2": 5.66}}, "rev-vdW-DF2": {"program": "VASP, shifted towards our DFT code", "charge": -2, "energy_eV": 0.83}, "agreement": {"on_the_sign": "they agree", "spread_eV": 0.17, "spread_as_percent_of_the_mean_size": 19}}, "explaining_quantities": {"about": "These are for the first supercell, and the charges that came out stable, except those whose energy is only an estimate. Each functional relaxes from the last one's structure, and stops once it's predicted to gain under 8 meV more (16 in r²SCAN, after its first step), so distances may be a few hundredths of an Å off its own minimum, or still the last one's. One k-point can split bonds that should be equal, by as much as 6% for a soft centre in a narrow gap, and so a splitting of that size doesn't show a real distortion. A guest's move off its site may be false too. Orbitals are Kohn–Sham ones at the supercell's one k-point, which misses the band edges, and count from that functional's own valence-band top with no correction for the cell's charge, so they aren't transition levels. The nearest atoms needn't all be bonded.", "host_band_edges_on_r²SCAN's_structure_with_the_mean_potentials_aligned": {"r²SCAN": {"valence_band_top_eV": 0.0, "conduction_band_bottom_eV": 3.63}, "HSE06": {"valence_band_top_eV": -0.72, "conduction_band_bottom_eV": 4.02}}, "host_static_permittivity_in_r²SCAN_principal_values": [20.1, 29.1, 47.3], "r²SCAN": {"moments_and_shares": "within VASP's atomic spheres", "nearest_atoms_of_the_replaced_atom_Å": {"O": [1.84, 1.91, 1.99, 1.99, 2.13, 2.16]}, "by_charge": {"0": {"nearest_atoms_Å": {"O": [1.96, 1.99, 2.01, 2.15, 2.23, 2.26]}, "guest_off_its_site_Å": 0.23, "largest_move_of_a_host_atom_Å": 0.72, "the_cell's_moment_μB": 0, "highest_filled_orbital": {"eV": -0.02, "percent_on_the_guest": 0}, "lowest_empty_orbital": {"eV": 3.45, "percent_on_the_guest": 0}}, "-1": {"nearest_atoms_Å": {"O": [2.01, 2.05, 2.08, 2.1, 2.13, 2.21]}, "guest_off_its_site_Å": 0.15, "largest_move_of_a_host_atom_Å": 0.14, "the_cell's_moment_μB": 1, "moment_on_the_guest_μB": -0.01, "highest_filled_orbital": {"eV": -0.11, "percent_on_the_guest": 0}, "lowest_empty_orbital": {"eV": 1.02, "percent_on_the_guest": 3}}, "-2": {"no_atom_moved_in_this_functional": true, "nearest_atoms_Å": {"O": [1.96, 2.01, 2.05, 2.11, 2.22, 2.22]}, "guest_off_its_site_Å": 0.03, "largest_move_of_a_host_atom_Å": 0.13, "the_cell's_moment_μB": 0, "highest_filled_orbital": {"eV": -0.05, "percent_on_the_guest": 1}, "lowest_empty_orbital": {"eV": 3.75, "percent_on_the_guest": 0}}}}, "HSE06": {"moments_and_shares": "Hirshfeld's and Voronoi's, in our DFT code", "nearest_atoms_of_the_replaced_atom_Å": {"O": [1.83, 1.91, 1.98, 1.99, 2.12, 2.15]}, "by_charge": {"0": {"nearest_atoms_Å": {"O": [1.99, 2.01, 2.12, 2.21, 2.24]}, "guest_off_its_site_Å": 0.23, "largest_move_of_a_host_atom_Å": 0.72, "the_cell's_moment_μB": 0, "highest_filled_orbital": {"eV": -0.04, "percent_on_the_guest": 0}, "lowest_empty_orbital": {"eV": 4.85, "percent_on_the_guest": 0}}, "-2": {"nearest_atoms_Å": {"O": [1.96, 2.01, 2.05, 2.12, 2.21, 2.22]}, "guest_off_its_site_Å": 0.03, "largest_move_of_a_host_atom_Å": 0.14, "the_cell's_moment_μB": 0, "highest_filled_orbital": {"eV": -0.09, "percent_on_the_guest": 0}, "lowest_empty_orbital": {"eV": 4.86, "percent_on_the_guest": 0}}}}, "DD-RSH-CAM": {"moments_and_shares": "Hirshfeld's and Voronoi's, in our DFT code", "nearest_atoms_of_the_replaced_atom_Å": {"O": [1.82, 1.9, 1.98, 1.99, 2.12, 2.14]}, "by_charge": {"0": {"nearest_atoms_Å": {"O": [1.98, 2.01, 2.11, 2.2, 2.23]}, "guest_off_its_site_Å": 0.23, "largest_move_of_a_host_atom_Å": 0.72, "the_cell's_moment_μB": 0, "highest_filled_orbital": {"eV": -0.05, "percent_on_the_guest": 0}, "lowest_empty_orbital": {"eV": 5.76, "percent_on_the_guest": 0}}, "-1": {"nearest_atoms_Å": {"O": [1.99, 2.04, 2.08, 2.09, 2.11, 2.21]}, "guest_off_its_site_Å": 0.17, "largest_move_of_a_host_atom_Å": 0.15, "the_cell's_moment_μB": 1, "moment_on_the_guest_μB": 0.01, "highest_filled_orbital": {"eV": -0.14, "percent_on_the_guest": 0}, "lowest_empty_orbital": {"eV": 4.2, "percent_on_the_guest": 4}}, "-2": {"nearest_atoms_Å": {"O": [1.96, 2.02, 2.05, 2.13, 2.2, 2.22]}, "guest_off_its_site_Å": 0.04, "largest_move_of_a_host_atom_Å": 0.15, "the_cell's_moment_μB": 0, "highest_filled_orbital": {"eV": -0.1, "percent_on_the_guest": 0}, "lowest_empty_orbital": {"eV": 5.78, "percent_on_the_guest": 0}}}}}, "structure": {"host": {"relaxed_in": "r²SCAN", "relaxed_by": "our DFT code", "cell": {"a": 12.823, "b": 4.867, "c": 5.535, "beta": 103.8}, "sites": [["Ta", "8f", 0.1403, 0.2463, 0.2657], ["O", "4e", 0, 0.1033, 0.25], ["O", "8f", 0.1103, 0.4453, 0.9752], ["O", "8f", 0.2049, 0.0705, 0.6276]], "starting_structure": "a calculated one from the Open Quantum Materials Database"}, "defect_in_r²SCAN": {"supercell_vectors_Å": [[6.411, -7.301, 0.028], [-7.755, -2.434, 5.341], [-5.068, -7.301, -5.397]], "the_16_nearest_atoms_from_the_guest_by_charge_Å": {"0": [["O", -1.85, -0.63, -0.01], ["O", 0.02, 1.18, -1.6], ["O", 1.16, -1.44, -0.78], ["O", 0.11, 1.82, 1.13], ["O", 1.52, 1.39, 0.87], ["O", 0.41, -0.66, 2.12], ["O", -1.02, -1.48, -2.69], ["O", 2.87, -1.12, 1.37], ["O", -0.59, -3.14, 1.18], ["Ta", 2.19, 0.19, 2.68], ["Ta", -3.48, 0.19, -0.13], ["Ta", 0.75, -2.2, -2.63], ["O", -2.82, 1.72, -1.21], ["Ta", -0.61, -2.19, 2.77], ["Ta", 2.93, -2.19, -0.15], ["Ta", 0.65, 2.62, -2.52]], "-1": [["O", -1.86, -0.72, -0.21], ["O", -0.72, 1.65, 0.98], ["O", 0.06, 1.03, -1.81], ["O", 1.09, -1.53, -0.93], ["O", 0.37, -0.79, 1.94], ["O", 1.9, 1.0, 0.52], ["Ta", 2.18, 0.12, 2.41], ["O", 2.86, -1.38, 1.29], ["O", -0.66, -3.26, 1.0], ["O", -1.1, -1.59, -2.9], ["Ta", -3.5, 0.05, -0.3], ["Ta", -0.66, -2.32, 2.58], ["O", -2.85, 1.58, -1.42], ["Ta", -0.67, 2.55, 2.53], ["Ta", 0.68, -2.28, -2.79], ["O", 1.02, 3.41, -0.87]], "-2": [["O", 0.0, 0.98, -1.7], ["O", -1.84, -0.79, -0.11], ["O", -0.7, 1.58, 1.11], ["O", 1.1, -1.61, -0.81], ["O", 0.37, -0.84, 2.02], ["O", 1.91, 0.94, 0.61], ["Ta", 2.17, 0.06, 2.5], ["O", -1.09, -1.67, -2.79], ["Ta", -3.49, -0.01, -0.2], ["O", -2.86, 1.52, -1.31], ["O", 2.87, -1.45, 1.4], ["O", -0.66, -3.34, 1.1], ["O", 1.03, 3.35, -0.75], ["Ta", -0.65, -2.37, 2.66], ["Ta", 0.68, -2.37, -2.66], ["Ta", 0.63, 2.41, -2.66]]}}}, "notes": {"on all the methods": ["Charges from 0 to −2 were calculated, in a supercell of 70 atoms whose images lie 9.7 Å apart. There, at one mean-value k-point, away from Γ, VASP relaxed 56 defect structures with PBEsol, and then, with r²SCAN, the best at each charge that the defect held. A relaxation stops, often at its first step in the second functional, once it is predicted to gain under 4 meV more in the first or 8 meV in the second (16 after its first step), and that gain is counted. One that runs out of steps may have up to 50 meV left. The size correction (after Kumagai and Oba) uses a static permittivity of 20 to 47 by axis. Of the structures in PBEsol, 28 began from random distortions, at charges of 0, −1 and −2, and 15 of these came to no usable end. Where PBEsol left other forms near the best there, the lowest few were relaxed in r²SCAN too. That stage found no clearly lower state that is counted.", "This Sc has no valence electron left to give once the defect's charge is −2, so at 0 the further holes are on the host's atoms.", "Only the nearest neighbours are listed, so longer bonds may be left out.", "Every value leaves out spin–orbit coupling, which in r²SCAN narrows the host's gap by 0.03 eV (1%).", "The host was relaxed with its symmetry kept. On a coarser k-mesh that both codes took, VASP's gap with the supercell's PAW files differs from our DFT code's in HSE06 by −0.093 eV (−2.0%), and in DD-RSH-CAM by −0.162 eV (−2.9%). The conduction-band bottom is set by our DFT code's gap, so depths below it from VASP's cells would change by as much against VASP's own.", "DD-RSH-CAM's share of exact exchange comes from the electronic permittivity in r²SCAN, and wasn't made self-consistent. Fitted to the screening in the random-phase approximation on r²SCAN's bands, its inverse range is 1.43 Å⁻¹.", "The search can still miss a lower structure. In 91 settled defects of a random sample, twelve further random starting structures at each charge that they held lowered the least energy at some Fermi level by over 0.1 eV in 11, in r²SCAN's first supercell. The median of those falls was 0.4 eV (17% of the gap), and the largest 1.9 eV. Counting unstable charges too, 27 of 424 states fell by over 0.1 eV. This record's values include no such further random structures.", "To scale any error here, 0.1 eV is 2.1% of this crystal's gap in HSE06. The tests and other runs of ours that the methods' notes cite mostly used earlier builds of the programs."], "on r²SCAN": ["Aligned by the mean electrostatic potential, HSE06's valence-band top lies 0.72 eV below r²SCAN's, and its conduction-band bottom 0.39 eV above r²SCAN's, whose gap is 3.63 eV with the supercell's settings. Unless it is said below, a deep level stays put while those edges move, so its depth changes by that edge's shift.", "With r²SCAN, VASP also relaxed the states that are stable or nearly so in a larger supercell, of 168 atoms whose images lie 12.8 Å apart, and corrected them likewise. That changed their energies by +0.03 eV at 0, +0.03 eV at −1 and +0.05 eV at −2. The results include those changes, while the structures and the relaxation that follows a capture are the first cell's. Any other charge takes the change of the nearest one that was repeated. Counting from the valence-band top, the first cell alone gave (0/−1) at 0.92 eV; (−1/−2) at 1.12 eV.", "At a charge of −2, it has 6 O at 1.96 to 2.22 Å, where Ta had 6 O at 1.84 to 2.15 Å. At a charge of −1, with one unpaired electron and 69% of the atoms' spin on one O, it has 6 O at 2.01 to 2.21 Å, where Ta had 6 O at 1.84 to 2.15 Å. At a charge of 0, it has 6 O at 1.96 to 2.26 Å, where Ta had 6 O at 1.84 to 2.15 Å, and one O atom has moved 0.7 Å off its site, and two O have formed a bond of 1.50 Å.", "At a charge of −1 the defect can capture an electron from the conduction-band bottom, which frees 3.60 eV. The atoms then move, by 3.1 amu^½ Å in mass-weighted distance, and give 1.35 eV to phonons, so the emission peaks at 2.25 eV. Of that relaxation, 0.33 eV is the correction for the cell's size, mostly for the ions' polarisation beyond it. The motion and its forces are only those within the cell. By the forces that set off that motion, the phonons' mean energy is 53 meV, and so the Huang–Rhys factor is 26. That makes the band 0.63 eV wide at half its height in the cold, and 0.71 eV at 300 K. The two states' parabolas cross 0.94 eV up, which is the classical barrier to capture without light. Any error in HSE06's gap passes into these energies. Stiff modes rule the phonons' mean energy, so the Huang–Rhys factor is a lower bound. In our tests of an earlier version of this method in GaN, emission peaks were 0.15 to 0.9 eV too low, or 4 to 26% of its gap.", "Where Sc has a partly filled d or f shell, its levels are less sure, since r²SCAN misplaces such a shell. No run was made at a positive charge, since the search stops where PBEsol shows no level of the defect's own for more holes, so such a state isn't ruled out.", "O₂ is taken as no richer than at 1000 K and 1 bar, and all else is at 0 K. With the Fermi level less than 1.69 eV below the conduction-band bottom its energy is below zero, so it would form until it had pushed the Fermi level back.", "The charge −1 is stable by only 0.11 eV, which is within this method's error, so it may not be stable at all. In such a compound of Ta, HSE06's gap may be too wide as well as too narrow, and the levels' depths err with it. The edges' error also passes into the formation energies of charged states, and of those with a shallow or localised carrier.", "The chemical potentials rest on energies at 0 K in r²SCAN, by our DFT code, of the elements, the host and any competing phases, each relaxed within its symmetry and searched for lower magnetic states in small cells. Those phases were picked from lists of known and predicted crystals by earlier calculations and learned potentials' estimates, so one may have been missed. Unmeasured cells that seem to be only the host with a little of the guest weren't counted."], "on HSE06": ["Our DFT code then relaxed the perfect cell and three of the defect's structures in HSE06, on the same lattice. The perfect cell's atoms moved by up to 0.04 Å, which gained 0.10 eV, and the defect's structures were given the same moves beforehand. The valence-band top and the gap of 4.75 eV are HSE06's by our DFT code for the crystal's own cell, whose atoms were relaxed likewise, but on a k-mesh and with its symmetry kept. That widened the gap by 0.01 eV.", "At each structure's end our DFT code searched for a lower electronic state, with the net spin free. The atoms were held in that search, so it can miss a state that is lower only once they have moved. For the states that count it found none more than 0.03 eV lower.", "With r²SCAN, VASP also relaxed the states that are stable or nearly so in a larger supercell, of 168 atoms whose images lie 12.8 Å apart, and corrected them likewise. That changed their energies by +0.03 eV at 0, +0.03 eV at −1 and +0.05 eV at −2. HSE06 wasn't run in that cell, and its energies at those charges are given the same changes. Any other charge takes the change of the nearest one that was repeated.", "As the Fermi level rises through the gap, the defect's charge goes from 0 to −2. (0/−2) lies 1.16 eV above the valence-band top and 3.59 eV below the conduction-band bottom. It takes more than one electron at once, but there the charge −1 lies 0.06 eV higher, so near that a negative U isn't shown. No positive state was found to be stable in the gap.", "Counting from the valence-band top, the study from r²SCAN's energies, in HSE06's gap of 4.74 eV on r²SCAN's structure, has (0/−1) at 0.93 eV; (−1/−2) at 1.14 eV.", "At a charge of −2, it has 6 O at 1.96 to 2.22 Å, where Ta had 6 O at 1.83 to 2.15 Å.", "The defect's own relaxation in HSE06 gained 0.04 eV at 0, 0.03 eV at −1 and 0.02 eV at −2.", "The following capture's numbers are only for information, and aren't settled, since one of its two states isn't counted as stable. At a charge of 0 the defect can capture an electron from the conduction-band bottom, which frees 3.54 eV. Its luminescence isn't settled, since with the atoms held the charge of −1 didn't stay on the defect, so these numbers are only for information. The atoms then move, by 8.1 amu^½ Å in mass-weighted distance, and give 3.74 eV to phonons, which is more than that, so it gives off no light. Of that relaxation, 0.22 eV is the correction for the cell's size, mostly for the ions' polarisation beyond it. The motion and its forces are only those within the cell. By the forces that set off that motion, the phonons' mean energy is 15 meV, and so the Huang–Rhys factor is 252. The two states' parabolas cross 0.00 eV up, which is the classical barrier to capture without light. Any error in HSE06's gap passes into these energies. This capture is at the level (0/−1), 1.21 eV above the valence-band top and 3.54 eV below the conduction-band bottom. That isn't among the levels above, since the state at a charge of −1 misses being stable by 0.06 eV where it comes nearest. In that state, with one unpaired electron and 81% of the atoms' spin on one O, it has 6 O at 2.00 to 2.21 Å, where Ta had 6 O at 1.83 to 2.15 Å.", "Where Sc has a partly filled d or f shell, its levels are less sure, since its starting structures and spins come from semilocal functionals, and a hybrid too can misplace such a shell. No run was made at a positive charge, since the search stops where PBEsol shows no level of the defect's own for more holes, so such a state isn't ruled out.", "In such a compound of Ta, HSE06's gap may be too wide as well as too narrow, and the levels' depths err with it."], "on DD-RSH-CAM": ["Our DFT code then relaxed the perfect cell and three of the defect's structures in DD-RSH-CAM, on the same lattice. The perfect cell's atoms moved by up to 0.07 Å, which gained 0.39 eV, and the defect's structures were given the same moves beforehand. The valence-band top and the gap of 5.64 eV are DD-RSH-CAM's by our DFT code for the crystal's own cell, whose atoms were relaxed likewise, but on a k-mesh and with its symmetry kept. That widened the gap by 0.02 eV. DD-RSH-CAM's share of exact exchange falls from 100% at short range to 19% at long range, which is the inverse of the crystal's electronic permittivity, and is half way between at 0.3 Å. Where a band edge is made of d levels whose shell isn't full, DD-RSH-CAM's gap can be far too wide: by 1 to 3 eV in the monoxides from MnO to NiO (Liu et al., 2020, J. Phys.: Condens. Matter 32, 015502). In our tests it is 0.7 eV too wide in TiO₂, whose shell is empty, and in LiCoO₂, whose cobalt has no moment, it is 6.5 eV where HSE06 gives 4.2.", "At each structure's end our DFT code searched for a lower electronic state, with the net spin free. The atoms were held in that search, so it can miss a state that is lower only once they have moved. For the states that count it found none more than 0.03 eV lower.", "With r²SCAN, VASP also relaxed the states that are stable or nearly so in a larger supercell, of 168 atoms whose images lie 12.8 Å apart, and corrected them likewise. That changed their energies by +0.03 eV at 0, +0.03 eV at −1 and +0.05 eV at −2. DD-RSH-CAM wasn't run in that cell, and its energies at those charges are given the same changes. Any other charge takes the change of the nearest one that was repeated.", "As the Fermi level rises through the gap, the defect's charge goes from 0 to −1, then −2. (0/−1) lies 1.64 eV above the valence-band top and 4.00 eV below the conduction-band bottom. (−1/−2) lies 2.04 eV above the valence-band top and 3.60 eV below the conduction-band bottom. No positive state was found to be stable in the gap.", "Counting from the valence-band top, the study from r²SCAN's energies, in HSE06's gap of 4.7 eV, has (0/−1) at 0.93 eV; (−1/−2) at 1.14 eV. That puts (0/−1) 3.81 eV and (−1/−2) 3.60 eV below HSE06's conduction-band bottom.", "At a charge of −2, it has 6 O at 1.96 to 2.22 Å, where Ta had 6 O at 1.82 to 2.14 Å. At a charge of −1, with one unpaired electron and 85% of the atoms' spin on one O, it has 6 O at 1.99 to 2.21 Å, where Ta had 6 O at 1.82 to 2.14 Å.", "The defect's own relaxation in DD-RSH-CAM gained 0.06 eV at 0, 0.06 eV at −1 and 0.04 eV at −2.", "At a charge of −1 the defect can capture an electron from the conduction-band bottom, which frees 3.60 eV. The atoms then move, by 3.6 amu^½ Å in mass-weighted distance, and give 1.85 eV to phonons, so the emission peaks at 1.76 eV. Of that relaxation, 0.36 eV is the correction for the cell's size, mostly for the ions' polarisation beyond it. The motion and its forces are only those within the cell. By the forces that set off that motion, the phonons' mean energy is 53 meV, and so the Huang–Rhys factor is 35. That makes the band 0.74 eV wide at half its height in the cold, and 0.84 eV at 300 K. The two states' parabolas cross 0.42 eV up, which is the classical barrier to capture without light. Any error in DD-RSH-CAM's gap passes into these energies. Stiff modes rule the phonons' mean energy, so the Huang–Rhys factor is a lower bound. This hybrid's light, as it's calculated here, wasn't checked against measurement.", "Where Sc has a partly filled d or f shell, its levels are less sure, since its starting structures and spins come from semilocal functionals, and a hybrid too can misplace such a shell. No run was made at a positive charge, since the search stops where PBEsol shows no level of the defect's own for more holes, so such a state isn't ruled out.", "The search can miss holes that are trapped on separate anions, and the hybrid was given a further start for them only where its notes say so, on one choice of atoms. So a state with several holes may lie lower than any here, by some tenths of an eV or more, which would move or add levels on the valence band's side."]}, "run_times": ["HSE06 single point, with a search for lower states, in our DFT code, 2 runs (70 atoms): 444 to 741 s each on 8 vCPUs (AMD EPYC).", "HSE06 relaxation, with a search for lower states, in our DFT code (70 atoms): 16 s on one H200.", "HSE06 band edges of the host in our DFT code (14 atoms): 24 s on 16 vCPUs (AMD EPYC).", "HSE06 relaxation of the host's own cell in our DFT code (14 atoms): 191 s on 8 vCPUs (Intel Xeon).", "HSE06 band edges of the host in our DFT code (14 atoms): 157 s on 8 vCPUs (Intel Xeon).", "HSE06 relaxation, with a search for lower states, in our DFT code, 3 runs (70 atoms): 696 to 1,197 s each on 8 vCPUs (Intel Xeon).", "DD-RSH-CAM single point, with a search for lower states, in our DFT code, 2 runs (70 atoms): 346 to 620 s each on 8 vCPUs (AMD EPYC, Intel Xeon).", "DD-RSH-CAM relaxation, with a search for lower states, in our DFT code, 4 runs (70 atoms): 625 to 2,344 s each on 8 vCPUs (AMD EPYC, Intel Xeon).", "DD-RSH-CAM band edges of the host in our DFT code (14 atoms): 86 s on 16 vCPUs (AMD EPYC).", "DD-RSH-CAM relaxation of the host's own cell in our DFT code (14 atoms): 487 s on 8 vCPUs (Intel Xeon).", "DD-RSH-CAM band edges of the host in our DFT code (14 atoms): 159 s on 8 vCPUs (AMD EPYC).", "HSE06 single point of a reference in our DFT code, 2 runs (1 to 2 atoms): 27 to 34 s each on 8 vCPUs (AMD EPYC).", "r²SCAN single point, with a search for lower states, in our DFT code, 4 runs (70 atoms): 41 to 127 s each on 8 vCPUs (AMD EPYC, Intel Xeon).", "r²SCAN single point of a reference in our DFT code, 2 runs (1 to 2 atoms): 4 to 11 s each on 8 vCPUs (AMD EPYC).", "G₀W₀ of the host in our DFT code (14 atoms): 18 s on 16 vCPUs (AMD EPYC).", "G₀W₀ of a doped supercell in our DFT code, 2 runs (70 atoms): 120 to 121 s each on 16 vCPUs (Intel Xeon)."]}